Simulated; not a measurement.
{"film": "densified amorphous SiO₂", "guest": "Tl", "method": "Plane-wave PAW DFT in our DFT code, at Γ, in fixed periodic cells with one added atom of the guest. Many starts were proposed by a learned potential, and r²SCAN found every structure here, with a cutoff of 330 eV, coarse grids and a held total spin. Energies are single points at those structures, with a free spin and the program's search for lower electronic states, in r²SCAN, r²SCAN+rVV10 and PBEsol at 570 eV, and in HSE06 and DD-PBE0 at 510 eV. (The cutoffs are smooth, and the program's warnings quote their upper ends, 10% higher.) Another method may prefer another site, spin or path than r²SCAN's. DD-PBE0 is PBE0 with 1/ε∞ of exact exchange, here 0.43. A full shell with a wide gap was tested for a magnetic state only in r²SCAN. There is no spin–orbit coupling, and no thermal or zero-point term. A cell's highest filled and lowest empty Kohn–Sham levels are given where they lie at the guest, shifted for its images, which can put them outside the gap.", "cells": "The film is modelled by 5 periodic cells, with no surface, which were chosen from 12 for a low energy and a wide gap. Each was built from chosen groups, with no dangling bond, by Wooten, Winer and Weaire's bond switching on our own rough springs, at a chosen 2.7 g/cm³, so its chemistry is assumed, and a deposited film has more defects. The learned potential PET-MAD-S 1.6 then relaxed each, with or without a brief anneal, and kept whichever of 40 or more local disturbances lowered it, and r²SCAN+rVV10 relaxed it to zero stress. This record uses 2 of them.", "check_against_measurements": "We found no measured energy of solution or charge level to check these against. Ten ions' bonds in silica, two silicate glasses and As₂Se₃ were a mean of 3.7% from those in X-ray absorption, and mostly too long, which missed our mark of 3%. The measured ions have compensating charges nearby, which these lack, and six are in a glass of another composition.", "known_errors": "Cells scatter by a median 0.14 eV, and in 10 trials another seed's first search moved the stablest energy by a mean of 0.15 eV (each about 6% of a typical one), and at worst by 0.65 eV. In cells four times as large, 9 energies at charge +1 moved by a mean of 0.02 eV (about 1%), 16 at +2 by 0.10 eV (2%), and 10 at higher charges by 0.25 eV (5%), and at worst by 0.53 eV. About a tenth of charged sites have a potential that is centred away from the guest, and can be further off. VASP's r²SCAN, at the same structures, differed from 21 energies of solution by a mean of 0.04 eV (1.5%). A search twice as hard found a site over 0.1 eV lower for 16 of 81 charges, and ended that much higher for 3. Real films have rarer and deeper sites, and other defects, than a few small cells do, and their density may differ.", "film_alone": {"atoms_in_a_cell": {"Si": 40, "O": 80}, "density_g_per_cm3": 2.57, "r²SCAN_permittivity_at_Γ_as_a_median_of_three_cells": {"static": 4.32, "optical": 2.33}, "gap_at_Γ_eV": {"r²SCAN": 6.37, "r²SCAN+rVV10": 6.26, "PBEsol": 5.62, "HSE06": 7.54, "DD-PBE0": 10.23}}, "definitions": "An energy of solution is that of moving one atom from its own crystal (hcp Tl, relaxed in each semilocal method on a dense mesh), or from the vacuum, to the lowest site found in a cell. Any electrons go to or from the middle of that method's gap. A real contact sets another Fermi level, and each eV higher adds the charge × 1 eV, so a negative energy needn't mean that the metal dissolves. A charge is the whole cell's, and needn't be the guest's oxidation state. Its images are corrected by Kumagai and Oba's scheme. Charges from 0 to +3 were tried. A learned potential relaxed over 100 starts in a cell, in its voids and its bonds, and at each charge r²SCAN relaxed the lowest few and some others. The guest replaces no atom, so a slow reaction with the film could end lower. A charge has values only if r²SCAN leaves no loose electron, hole or spin in the film in at least half of the cells, though the film's own bonds may take up or give a pair of electrons. A level under 0 or over the gap lies in a band. Two of the film's atoms count as bonded up to 0.33 Å over their covalent radii's sum, unless both are Si, Ge, B or P and they share two or more N, O or C neighbours. A bond is listed as broken or made only if their distance also changes by over 0.5 Å, and a metal's contacts with metals, Si or Ge aren't listed.", "stablest_charge_at_mid-gap": {"r²SCAN": "+1", "r²SCAN+rVV10": "+1", "PBEsol": "+1", "HSE06": "+1", "DD-PBE0": "+1"}, "its_mean_energy_of_solution_eV": {"from_its_crystal": {"r²SCAN": -0.01, "r²SCAN+rVV10": -0.2, "PBEsol": 0.21}, "from_the_free_atom": {"r²SCAN": -2.09, "r²SCAN+rVV10": -2.55, "PBEsol": -2.18, "HSE06": -2.0, "DD-PBE0": -2.26}}, "references'_moments_μB": {"the_free_atom": 1.0}, "mean_charge_levels_over_the_valence_edge_eV": {"r²SCAN": {"+3/+2": -0.84, "+2/+1": -0.73, "+1/0": 5.34}, "r²SCAN+rVV10": {"+3/+2": -0.8, "+2/+1": -0.72, "+1/0": 5.29}, "PBEsol": {"+3/+2": -0.96, "+2/+1": -0.77, "+1/0": 4.91}, "HSE06": {"+3/+1": 0.01, "+1/0": 6.29}, "DD-PBE0": {"+3/+1": 1.54, "+1/0": 7.91}}, "methods_agree_on": {"the_stablest_charge": true, "the_sign_from_its_crystal": false, "the_sign_from_the_free_atom": true}, "by_charge": {"0": {"mean_from_its_crystal_eV": {"r²SCAN": 2.14, "r²SCAN+rVV10": 1.96, "PBEsol": 2.31}, "mean_from_the_free_atom_eV": {"r²SCAN": 0.06, "r²SCAN+rVV10": -0.39, "PBEsol": -0.07, "HSE06": 0.52, "DD-PBE0": 0.53}, "r²SCAN_lowest_sites": {"cell 1": {"from_its_crystal_eV": 2.4, "film's_bonds_changed": "none", "neighbours_Å": "O 2.62, O 2.68, Si 2.83", "guest's_Bader_charge_e": 0.56, "cell's_moment_μB": 1.0, "guest's_Hirshfeld_moment_μB": 0.32, "highest_filled_level": {"over_the_film's_valence_edge_eV": 4.17, "share_on_the_guest": 0.29}, "lowest_empty_level": {"over_the_film's_valence_edge_eV": 5.84, "share_on_the_guest": 0.33}, "atoms_within_3.6_Å_of_the_guest_xyz": "O -0.22 1.13 2.35; O 0.16 -1.23 -2.38; Si 2.71 0.36 -0.73; O -1.56 2.49 0.62; O 2.85 0.11 0.99; O -1.49 -2.56 0.83; O 2.02 0.62 -2.28; O 1.44 -2.83 -0.21; O -2.29 -1.70 -1.49; Si -0.55 2.67 1.89; Si 0.98 -0.09 -3.25; Si -2.79 -2.06 0.01; O -1.35 -1.16 3.08; O -3.39 -0.76 0.74; Si -1.23 -1.99 -2.69"}, "cell 2": {"from_its_crystal_eV": 1.88, "film's_bonds_changed": "none", "neighbours_Å": "none (the nearest is O at 2.99)", "guest's_Bader_charge_e": 0.24, "cell's_moment_μB": 1.0, "guest's_Hirshfeld_moment_μB": 0.53, "highest_filled_level": {"over_the_film's_valence_edge_eV": 5.71, "share_on_the_guest": 0.5}, "atoms_within_3.6_Å_of_the_guest_xyz": "O 0.58 2.91 0.35; O -0.20 -2.82 -1.22; O -1.39 2.09 1.93; O -0.40 -0.86 -3.12; O -3.29 -0.47 0.17; O 0.49 -0.92 3.22; O 2.50 -0.67 -2.21; O 1.48 1.70 -2.62; O -1.17 1.65 -2.82; O 2.67 0.54 2.24"}}}, "+1": {"mean_from_its_crystal_eV": {"r²SCAN": -0.01, "r²SCAN+rVV10": -0.2, "PBEsol": 0.21}, "mean_from_the_free_atom_eV": {"r²SCAN": -2.09, "r²SCAN+rVV10": -2.55, "PBEsol": -2.18, "HSE06": -2.0, "DD-PBE0": -2.26}, "r²SCAN_lowest_sites": {"cell 1": {"from_its_crystal_eV": 0.22, "charge_correction_in_that_eV": 0.38, "film's_bonds_changed": "none", "neighbours_Å": "O 2.70", "guest's_Bader_charge_e": 0.85, "cell's_moment_μB": 0, "lowest_empty_level": {"over_the_film's_valence_edge_eV": 5.63, "share_on_the_guest": 0.49}, "atoms_within_3.6_Å_of_the_guest_xyz": "O -2.49 -0.65 0.81; O 2.25 -1.54 -0.03; O 0.75 -1.73 2.05; O 1.80 1.48 -1.55; O -1.84 -1.79 -1.52; O 1.42 2.55 0.75; Si -3.03 -1.15 -0.65; O -1.89 1.32 2.39; O -0.58 1.59 -2.93; Si 1.96 -2.50 1.25; Si 2.59 2.21 -0.31; Si 0.68 2.41 -2.34; O 1.63 -1.63 -2.58; O 0.02 3.37 -1.20"}, "cell 2": {"from_its_crystal_eV": -0.24, "charge_correction_in_that_eV": 0.39, "film's_bonds_changed": "none", "neighbours_Å": "none (the nearest is O at 2.94)", "guest's_Bader_charge_e": 0.89, "cell's_moment_μB": 0, "lowest_empty_level": {"over_the_film's_valence_edge_eV": 4.97, "share_on_the_guest": 0.53}, "atoms_within_3.6_Å_of_the_guest_xyz": "O -1.30 2.04 1.68; O 0.69 2.86 0.16; O -3.06 -0.48 -0.06; O -0.05 -2.79 -1.38; O 0.63 -0.99 2.99; O 2.64 0.45 1.92; O -0.26 -0.88 -3.28; O -0.98 1.58 -2.89"}}}, "+2": {"mean_from_its_crystal_eV": {"r²SCAN": 3.91, "r²SCAN+rVV10": 3.65, "PBEsol": 3.79}, "mean_from_the_free_atom_eV": {"r²SCAN": 1.83, "r²SCAN+rVV10": 1.3, "PBEsol": 1.4, "HSE06": 2.05, "DD-PBE0": 2.03}, "r²SCAN_lowest_sites": {"cell 1": {"from_its_crystal_eV": 4.28, "charge_correction_in_that_eV": 1.46, "film's_bonds_changed": "none", "neighbours_Å": "O 2.49, O 2.52, O 2.56, O 2.58, O 2.61, O 2.69", "guest's_Bader_charge_e": 1.27, "cell's_moment_μB": 1.0, "guest's_Hirshfeld_moment_μB": 0.44, "lowest_empty_level": {"over_the_film's_valence_edge_eV": -0.76, "share_on_the_guest": 0.43}, "atoms_within_3.6_Å_of_the_guest_xyz": "O -0.56 1.38 2.00; O -1.69 -1.79 0.55; O -0.23 -0.68 -2.46; O 1.31 -2.17 -0.46; O 2.51 0.56 0.48; O 1.44 1.07 -2.00; O 0.37 -2.23 1.94; Si 2.82 0.80 -1.14; Si -1.24 -2.09 2.10; O -2.66 -1.15 -1.74; O -1.89 2.80 0.29; Si 0.60 0.47 -3.31; Si -0.86 2.97 1.52; Si -3.12 -1.52 -0.24; O -1.62 -0.79 2.98; Si 1.13 -3.21 0.86"}, "cell 2": {"from_its_crystal_eV": 3.54, "charge_correction_in_that_eV": 1.08, "film's_bonds_changed": "none", "neighbours_Å": "none (the nearest is O at 2.95)", "guest's_Bader_charge_e": 0.89, "cell's_moment_μB": 1.0, "atoms_within_3.6_Å_of_the_guest_xyz": "O -1.29 2.05 1.68; O 0.70 2.88 0.15; O -3.05 -0.47 -0.06; O -0.04 -2.77 -1.37; O 0.64 -0.98 2.99; O 2.66 0.45 1.91; O -0.25 -0.86 -3.28; O -0.97 1.60 -2.88"}}}, "+3": {"mean_from_its_crystal_eV": {"r²SCAN": 7.93, "r²SCAN+rVV10": 7.59, "PBEsol": 7.56}, "mean_from_the_free_atom_eV": {"r²SCAN": 5.85, "r²SCAN+rVV10": 5.23, "PBEsol": 5.17, "HSE06": 5.53, "DD-PBE0": 4.89}, "r²SCAN_lowest_sites": {"cell 1": {"from_its_crystal_eV": 8.3, "charge_correction_in_that_eV": 3.28, "film's_bonds_changed": "none", "neighbours_Å": "O 2.16, O 2.23, O 2.35, O 2.40, O 2.46, O 2.53, O 2.57", "guest's_Bader_charge_e": 1.76, "cell's_moment_μB": 0, "lowest_empty_level": {"over_the_film's_valence_edge_eV": -0.58, "share_on_the_guest": 0.41}, "atoms_within_3.6_Å_of_the_guest_xyz": "O -1.07 -0.34 -1.85; O 1.49 0.96 1.35; O -0.47 -2.30 0.13; O -2.06 0.41 1.18; O 2.36 -0.62 -0.36; O -0.97 2.33 0.08; O 0.91 1.24 -2.06; Si 2.74 -0.22 1.20; Si -1.77 2.03 1.49; Si -0.14 0.46 -3.04; O 1.26 -2.45 -1.80; O -0.60 1.94 2.62; Si -0.05 -3.21 -1.27; Si -2.76 -0.76 -1.96; Si 1.02 2.09 2.59; Si -1.20 -2.91 1.55; O 2.41 -1.46 2.14"}, "cell 2": {"from_its_crystal_eV": 7.57, "charge_correction_in_that_eV": 3.1, "film's_bonds_changed": {"broken": {"Si–O": 2}, "made": {"Si–O": 2}}, "neighbours_Å": "O 2.08, O 2.25, O 2.38, O 2.44, O 2.50, O 2.51", "guest's_Bader_charge_e": 1.73, "cell's_moment_μB": 0, "lowest_empty_level": {"over_the_film's_valence_edge_eV": -0.05, "share_on_the_guest": 0.4}, "atoms_within_3.6_Å_of_the_guest_xyz": "O 1.55 -0.88 -1.07; O -1.75 0.56 1.30; O 0.68 -1.75 1.47; O -0.67 1.35 -1.92; O 1.65 0.51 1.80; O -1.63 -1.01 -1.62; O 1.87 1.60 -1.42; O -0.20 -2.97 -0.69; Si 2.64 0.16 -1.65; Si 1.87 -1.04 2.33; Si -1.79 0.33 -2.60; Si 0.70 2.16 -2.40; Si 0.31 -3.24 0.82; O -1.29 3.05 0.59; Si -1.83 2.20 1.84; Si -1.12 -2.59 -1.97; Si -2.84 -0.66 1.91"}}}}, "doubts": ["Some of these results are doubtful; see the notes after them."], "notes_on_the_results": {"doubts": ["At charge +2 in cell 2, in r²SCAN, r²SCAN+rVV10, PBEsol, HSE06 and DD-PBE0, a hole lies in the film, or in a new bond between its anions.", "At charge +2 in cell 2, the program questions the state or energy in HSE06 (gap_may_close).", "At charge +2, the cells' sites rank quite differently in DD-PBE0 than in r²SCAN, so the mean there is probably too high, and its levels unsure."]}, "run_times": ["the guest's starting places, by geometry alone, 2 runs: 13 to 15 s each on 4 vCPUs (AMD EPYC 9755).", "relaxations with a learned potential, and not DFT, 16 runs (121 atoms): 6 to 25 s each on one shared H100.", "relaxations at each charge, in r²SCAN at the searches' cutoff, in our DFT code, 2 runs (121 atoms): 65 to 70 s each on one H100.", "single points in r²SCAN, then r²SCAN+rVV10, then PBEsol, with the search for lower states, in our DFT code, 10 runs (120 to 121 atoms): 51 to 644 s each on 8 vCPUs (AMD EPYC, AMD EPYC 9755).", "single points in HSE06, then DD-PBE0, with the search for lower states, in our DFT code, 2 runs (120 atoms): 13 to 21 s each on one H200.", "single points in HSE06, then DD-PBE0, with the search for lower states, in our DFT code, 8 runs (121 atoms): 14 to 71 s each on one H100.", "relaxations of the film with the guest taken out, in r²SCAN at the searches' cutoff, in our DFT code, 2 runs (120 atoms): 133 to 157 s each on 4 vCPUs (AMD EPYC 9755).", "single points in r²SCAN, with the search for lower states, in our DFT code (120 atoms): 72 s on 8 vCPUs (AMD EPYC 9755).", "the free atom in r²SCAN, in our DFT code (1 atoms): 1,729 s on 8 vCPUs (Intel Xeon).", "the free atom in r²SCAN+rVV10, in our DFT code (1 atoms): 663 s on 8 vCPUs (AMD EPYC).", "the free atom in PBEsol, in our DFT code (1 atoms): 1,357 s on 8 vCPUs (Intel Xeon).", "the free atom in HSE06, in our DFT code (1 atoms): 475 s on 8 vCPUs (Intel Xeon).", "the free atom in DD-PBE0, in our DFT code (1 atoms): 340 s on 8 vCPUs (AMD EPYC 9755).", "the guest's own crystal, relaxed in r²SCAN, in our DFT code (2 atoms): 27 s on 8 vCPUs (AMD EPYC).", "the guest's own crystal, relaxed in r²SCAN+rVV10, in our DFT code (2 atoms): 35 s on 8 vCPUs (Intel Xeon).", "the guest's own crystal, relaxed in PBEsol, in our DFT code (2 atoms): 21 s on 8 vCPUs (Intel Xeon)."]}